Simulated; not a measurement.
{"formula": "CsAcMnS4", "space_group": "P2_1/m", "property": "Bader charges", "method": {"name": "r²SCAN+rVV10, with Bader's analysis of the density", "program": "our DFT code", "known_error": "In our tests on over 100 crystals, our DFT code's and VASP's mean charges of an element differed by 0.01 e in the median, and by about 0.3 e at most, in perchlorates, where our DFT code's match a calculation with all the electrons."}, "notes": ["Sites are numbered by element in the order of the structure's list, and are given only where an element's atoms differ by 0.05 e or more.", "A Bader charge is not an oxidation state: in a salt it's usually smaller, and in an alloy it also counts how the atoms share the space.", "Our own script averages the atoms' charges, and gives any maximum of the density on a bond between two like atoms of a non-metal or metalloid to those atoms.", "The values leave out spin–orbit coupling.", "The remaining notes are on the crystal's structure and ground state.", "Without a U, the gap in r²SCAN+rVV10 of a compound with moments on an open d shell can be several times too narrow.", "r²SCAN+rVV10 can choose the wrong magnetic order, or give one to a crystal that really has none."], "values": {"mean_charges_e": {"Cs": 0.83, "Mn": 1.2, "Ac": 2.09, "S": -1.03}, "charges_of_unlike_sites_e": {"S1": -1.04, "S2": -1.07, "S3": -1.0}, "mean_basin_volumes_Å3": {"Cs": 38.4, "Mn": 11.1, "Ac": 24.1, "S": 32.3}}, "structure": {"cell": {"a": 7, "b": 6.493, "c": 9.385, "beta": 107.18}, "sites": [["Cs", "2e", 0.2171, 0.25, 0.4355], ["Mn", "2e", 0.7008, 0.25, 0.8102], ["Ac", "2e", 0.2586, 0.25, 0.9541], ["S", "2e", 0.8775, 0.25, 0.0455], ["S", "2e", 0.9154, 0.25, 0.6834], ["S", "4f", 0.4852, 0.0007, 0.7814]], "relaxed_in": "r²SCAN+rVV10", "starting_structure": "a calculated one from the Alexandria database"}, "ground_state": {"method": "r²SCAN+rVV10", "program": "our DFT code", "energy_above_hull_meV_per_atom": 96, "magnetic_order": "antiferromagnetic"}, "run_times": {"this_property": ["Our DFT code, r²SCAN+rVV10 single point with Bader charges (28 atoms, 48 k-points, spin-polarised): 4.2 min on 16 vCPUs (Intel Xeon)."]}}